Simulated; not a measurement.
{"material": "amorphous SiO₂/largely crystalline HfO₂ with an oxide layer of 50% Sr and 50% Zr, at 10.9×10¹⁴ cations/cm²", "family": "thinner and thicker dipole layers between amorphous silica and largely crystalline hafnia", "design": {"dopant": "Zr", "codopant": "Sr", "share": 50, "cations": 12}, "added_cations_1e14_per_cm2": {"Sr": 5.44, "Zr": 5.44}, "method": "Learned potentials made this structure. NEP89 quenched the two films, and PET-MAD relaxed them, and then, with every mass set to 25 u, melted the middle of the stack at 5000 K, held it at 3200 K for 4.5 ps, cooled it to 1400 K in 9 ps and then to 100 K, and relaxed it. r²SCAN at 500 eV (PAW, Γ point, dipole correction) then relaxed it for up to 12 steps, towards 0.12 eV/Å. Atoms tagged 0 stayed where the potentials put them, and those tagged 2 moved as one body. The undoped stacks' and crystalline oxides' values were calculated beforehand in the DFT code, with the same PAW files. A threshold shift is the vacuum step of a blank, which is the same stack with a layer of HfO₂, less this stack's. The blank's layer has as many cations as this one. What HSE06 adds to the blank is taken from a blank with eight. No cell was tested for whether bonds still join the silica to the hafnia.", "check_against_measurements": "At this dose the method failed its check. With La, Al and Y, mean shifts from the blank were 0.37 V off, where predicting no shift gives 0.29, though the three came out in the measured order. From the stack with no layer, which wasn't the check's zero, they were 0.20 V off. The measured values were interpolated or scaled from other doses, and the other elements and quantities are unchecked at this one. Measured with Sr alone, in other stacks: the most negative of five caps of unknown dose (Kirsch et al., Applied Physics Letters, 2008), whose shifts were 0.25 to 0.6 V in size (Sivasubramani et al., VLSI Symposium 2007). No measured shift was compared for Zr.", "limits": "There is no silicon channel, gate metal or fixed charge, and the layer was put at the interface by hand. The potentials have no explicit long-range electrostatics. PET-MAD's energies favour large dipoles more than r²SCAN's do, so it probably exaggerates differences between layers. The slab's free faces can set its gap. The melt's height is fixed by an assumed volume for each oxide, which the added thickness mostly repeats.", "note": "This is one small glass. Its step scatters from glass to glass by 0.6 to 1.2 V, depending on the layer, so only the mean of many is a prediction. A state's shares are as the DFT code divides it among the atoms, and another division would give other shares.", "zero_of_the_shifts": "The blank only adds HfO₂ to HfO₂, which should shift nothing, yet its vacuum step lies 0.41 ± 0.05 V from that of the stack with no layer, for an unknown cause. So the zero of these shifts is unsure by about that much, and those from the blank were mostly more negative than the measured ones.", "threshold_shift_of_all_cells_V": {"mean": -0.906, "standard_error": 0.074, "cells": 127, "mean_from_the_stack_with_no_layer": -0.501}, "r2SCAN": {"vacuum_step_hafnia_less_silica_eV": -0.839, "slab_gap_eV": 4.068, "highest_filled_state_shares": {"O": 0.95, "Si": 0.0, "Hf": 0.05, "Zr": 0.0, "Sr": 0.0}, "lowest_empty_state_shares": {"O": 0.42, "Si": 0.0, "Hf": 0.16, "Zr": 0.39, "Sr": 0.02}, "threshold_shift_V": -0.905, "largest_force_left_eV_per_angstrom": 0.084, "dopants": {"Sr": {"effective_coordination_number": 5.15, "oxygen_bond_angstrom": 2.484, "share_of_its_oxygens_on_Si": 0.57, "share_of_its_oxygens_on_Hf": 0.29}, "Zr": {"effective_coordination_number": 4.61, "oxygen_bond_angstrom": 2.04, "share_of_its_oxygens_on_Si": 0.22, "share_of_its_oxygens_on_Hf": 0.52}}, "Si_O_Si_bridges": 41, "oxygens_on_one_Si": 14, "O_O_bonds": 0}, "structure_from_the_learned_potentials": {"cell_angstrom": [10.5, 10.5, 30.0], "elements": "O O O O Si O O Si Si Si O O Si O O O O Si Si O O O O O Si Si O Si O O O O O Si Si Si O Si Si Si Si O O O O O O Si O O O O O O O O O O Si Si Si O O Si O O Si O O O Si O O O O O Hf O O Hf O O O O Hf O O O O O O O Hf O Hf O Hf O O Hf O O Hf Hf Hf Hf O Hf Hf O O Hf O O Hf O O O O O O Hf Hf O Hf O O O O O Hf Hf Hf O O Hf O Hf O O Hf O O O O O O Zr O O Zr Sr Zr O Sr O Sr O Sr O Sr O Zr O O O O O O Sr Zr Zr O O", "tags": "101101000001100010010001011001010111111110001101100101011110111010010001211112222122122111112211122211121112211212122121211121121212222212211222111111111111111111111111111111", "positions_angstrom": [[3.762, 6.38, 12.029], [8.428, 9.501, 7.174], [1.292, 2.674, 9.302], [4.206, 5.982, 15.485], [6.46, 1.243, 5.697], [7.482, 9.131, 12.019], [7.334, 5.438, 5.414], [0.918, 10.482, 6.212], [5.293, 10.36, 7.942], [8.407, 6.592, 5.873], [3.147, 2.494, 5.78], [8.543, 4.182, 11.57], [7.437, 7.902, 10.999], [2.041, 4.934, 5.751], [6.105, 4.55, 7.664], [6.341, 0.931, 7.29], [5.36, 0.132, 9.56], [0.314, 2.493, 8.024], [7.405, 8.448, 7.869], [1.33, 9.722, 10.042], [0.814, 1.424, 6.934], [8.409, 8.034, 5.042], [5.873, 8.886, 7.481], [4.757, 5.299, 9.808], [0.693, 5.272, 6.618], [2.071, 10.187, 11.392], [2.51, 1.226, 11.074], [3.574, 0.929, 5.826], [9.287, 2.164, 8.417], [5.296, 2.747, 9.464], [3.861, 0.274, 7.301], [3.242, 8.999, 11.527], [2.281, 0.068, 5.314], [0.255, 9.33, 8.918], [4.441, 7.499, 16.107], [9.462, 5.516, 11.664], [5.747, 4.606, 12.16], [0.771, 6.554, 9.393], [9.099, 1.271, 9.756], [4.151, 4.45, 16.096], [2.566, 7.447, 11.612], [7.872, 6.982, 7.365], [10.147, 10.115, 5.263], [5.003, 0.852, 5.027], [5.987, 7.177, 11.26], [2.151, 7.028, 10.097], [0.218, 3.897, 7.283], [5.93, 1.497, 10.298], [1.341, 10.311, 12.798], [9.927, 5.966, 5.847], [1.153, 6.205, 7.846], [8.592, 6.852, 11.353], [7.592, 0.254, 5.037], [1.479, 7.34, 12.735], [3.555, 4.084, 7.791], [7.586, 1.491, 10.248], [5.921, 7.417, 16.836], [5.727, 1.613, 11.898], [1.231, 2.311, 10.896], [6.264, 4.364, 6.032], [5.119, 5.792, 11.308], [9.487, 10.264, 9.324], [0.049, 5.493, 10.405], [4.898, 4.13, 8.705], [10.192, 1.603, 10.949], [6.743, 2.852, 5.583], [3.355, 4.049, 6.165], [1.435, 3.317, 12.099], [0.94, 9.397, 7.416], [4.732, 4.597, 5.477], [8.635, 9.6, 5.564], [7.457, 8.41, 9.468], [4.503, 9.514, 23.157], [8.296, 9.536, 19.206], [4.493, 8.653, 15.009], [1.216, 6.156, 15.75], [9.404, 4.231, 19.213], [7.272, 0.768, 24.917], [1.974, 9.513, 22.951], [0.732, 2.515, 24.539], [7.272, 7.77, 24.929], [8.18, 4.031, 17.474], [7.271, 4.263, 24.923], [4.828, 4.269, 24.966], [4.438, 0.706, 19.268], [4.828, 7.763, 24.968], [4.507, 2.517, 23.152], [5.787, 7.714, 20.974], [8.318, 0.73, 21.342], [8.299, 4.274, 21.066], [2.864, 6.088, 19.357], [3.0, 9.682, 19.132], [5.977, 2.515, 24.546], [9.75, 9.514, 23.16], [4.08, 4.401, 19.565], [5.416, 2.771, 19.258], [6.833, 2.564, 20.904], [4.83, 0.767, 24.968], [7.223, 6.023, 22.968], [5.975, 9.514, 24.549], [0.184, 7.57, 17.767], [5.432, 5.933, 19.126], [9.689, 0.66, 19.784], [0.726, 6.015, 24.542], [1.806, 2.411, 20.886], [1.963, 9.636, 20.887], [0.018, 2.761, 19.976], [3.389, 7.765, 23.437], [5.971, 6.016, 24.549], [3.043, 4.02, 21.215], [0.647, 0.74, 21.191], [8.636, 7.767, 23.45], [5.691, 4.176, 16.722], [7.221, 9.516, 22.964], [7.068, 5.784, 17.227], [4.506, 6.017, 23.149], [10.084, 4.269, 24.97], [0.183, 0.842, 18.001], [2.025, 7.768, 24.915], [7.851, 1.407, 16.378], [9.752, 6.018, 23.156], [4.192, 7.746, 19.482], [6.938, 9.46, 20.783], [3.193, 0.814, 21.249], [3.392, 4.266, 23.434], [5.827, 0.751, 20.807], [5.428, 0.929, 17.523], [1.978, 2.518, 22.951], [2.435, 1.049, 16.303], [2.025, 4.262, 24.908], [6.688, 2.495, 17.604], [3.394, 0.765, 23.434], [8.64, 4.267, 23.449], [10.085, 0.766, 24.968], [9.754, 2.519, 23.156], [0.73, 9.513, 24.541], [3.173, 8.032, 21.21], [8.642, 0.766, 23.446], [2.025, 0.763, 24.905], [5.711, 4.333, 21.114], [6.84, 6.002, 20.845], [1.976, 6.022, 22.955], [10.083, 7.763, 24.973], [7.227, 2.521, 22.962], [0.034, 5.851, 19.724], [0.355, 2.654, 15.455], [9.977, 5.669, 13.211], [1.468, 5.956, 17.84], [7.994, 6.188, 19.014], [5.536, 9.362, 19.16], [7.173, 3.211, 12.617], [2.247, 1.772, 14.002], [8.873, 2.627, 15.165], [3.362, 7.674, 17.342], [2.129, 5.148, 13.602], [2.791, 2.281, 19.085], [5.265, 9.376, 12.835], [10.274, 7.827, 9.208], [1.502, 9.377, 16.721], [8.412, 6.484, 16.033], [9.504, 10.052, 12.94], [0.449, 4.214, 17.796], [1.392, 2.281, 17.305], [3.203, 4.382, 17.445], [3.604, 3.538, 14.928], [8.365, 7.714, 21.249], [8.486, 1.706, 13.484], [8.002, 2.196, 19.226], [10.046, 8.776, 14.947], [6.983, 9.617, 17.06], [9.609, 7.618, 19.497], [10.05, 6.868, 14.931], [0.229, 9.171, 20.019], [7.534, 3.907, 14.421]]}, "structure_after_r2SCAN": {"cell_angstrom": [10.5, 10.5, 30.0], "elements": "O O O O Si O O Si Si Si O O Si O O O O Si Si O O O O O Si Si O Si O O O O O Si Si Si O Si Si Si Si O O O O O O Si O O O O O O O O O O Si Si Si O O Si O O Si O O O Si O O O O O Hf O O Hf O O O O Hf O O O O O O O Hf O Hf O Hf O O Hf O O Hf Hf Hf Hf O Hf Hf O O Hf O O Hf O O O O O O Hf Hf O Hf O O O O O Hf Hf Hf O O Hf O Hf O O Hf O O O O O O Zr O O Zr Sr Zr O Sr O Sr O Sr O Sr O Zr O O O O O O Sr Zr Zr O O", "tags": "101101000001100010010001011001010111111110001101100101011110111010010001211112222122122111112211122211121112211212122121211121121212222212211222111111111111111111111111111111", "positions_angstrom": [[3.732, 6.349, 11.989], [8.428, 9.501, 7.174], [1.311, 2.651, 9.278], [4.065, 5.901, 15.181], [6.46, 1.243, 5.697], [7.527, 9.025, 12.04], [7.334, 5.438, 5.414], [0.918, 10.482, 6.212], [5.293, 10.36, 7.942], [8.407, 6.592, 5.873], [3.147, 2.494, 5.78], [8.573, 4.064, 11.395], [7.411, 7.854, 10.959], [2.041, 4.934, 5.751], [6.105, 4.55, 7.664], [6.341, 0.931, 7.29], [5.337, 0.118, 9.556], [0.314, 2.493, 8.024], [7.405, 8.448, 7.869], [1.335, 9.704, 9.999], [0.814, 1.424, 6.934], [8.409, 8.034, 5.042], [5.873, 8.886, 7.481], [4.738, 5.313, 9.776], [0.693, 5.272, 6.618], [2.096, 10.141, 11.336], [2.524, 1.185, 11.027], [3.574, 0.929, 5.826], [9.287, 2.164, 8.417], [5.296, 2.748, 9.458], [3.861, 0.274, 7.301], [3.281, 8.979, 11.454], [2.281, 0.068, 5.314], [0.241, 9.313, 8.901], [4.303, 7.392, 15.844], [9.423, 5.434, 11.528], [5.785, 4.639, 12.088], [0.786, 6.556, 9.378], [9.087, 1.251, 9.732], [4.022, 4.369, 15.798], [2.581, 7.445, 11.548], [7.872, 6.982, 7.365], [10.147, 10.115, 5.263], [5.003, 0.852, 5.027], [5.919, 7.222, 11.2], [2.184, 7.033, 10.028], [0.218, 3.897, 7.283], [5.913, 1.483, 10.267], [1.364, 10.24, 12.737], [9.927, 5.966, 5.847], [1.153, 6.205, 7.846], [8.489, 6.704, 11.17], [7.592, 0.254, 5.037], [1.433, 7.358, 12.605], [3.555, 4.084, 7.791], [7.569, 1.454, 10.22], [5.756, 7.252, 16.6], [5.694, 1.568, 11.862], [1.231, 2.251, 10.85], [6.264, 4.364, 6.032], [5.102, 5.81, 11.27], [9.474, 10.244, 9.307], [0.083, 5.455, 10.347], [4.898, 4.13, 8.705], [10.198, 1.548, 10.914], [6.743, 2.852, 5.583], [3.355, 4.049, 6.165], [1.401, 3.255, 12.044], [0.94, 9.397, 7.416], [4.732, 4.597, 5.477], [8.635, 9.6, 5.564], [7.453, 8.453, 9.464], [4.224, 9.34, 22.796], [8.074, 9.367, 18.834], [4.441, 8.606, 14.813], [1.091, 6.022, 15.494], [9.222, 4.093, 18.874], [6.993, 0.593, 24.556], [1.695, 9.338, 22.59], [0.453, 2.34, 24.178], [6.993, 7.596, 24.568], [8.058, 3.847, 17.094], [6.993, 4.088, 24.562], [4.55, 4.094, 24.604], [4.228, 0.543, 18.886], [4.549, 7.588, 24.607], [4.228, 2.342, 22.791], [5.561, 7.55, 20.631], [8.073, 0.554, 20.974], [8.072, 4.097, 20.709], [2.675, 5.92, 19.064], [2.773, 9.545, 18.775], [5.698, 2.34, 24.185], [9.471, 9.339, 22.799], [3.88, 4.226, 19.256], [5.221, 2.608, 18.897], [6.612, 2.389, 20.543], [4.551, 0.592, 24.607], [6.944, 5.848, 22.607], [5.696, 9.34, 24.188], [-0.007, 7.422, 17.406], [5.235, 5.761, 18.808], [9.464, 0.489, 19.426], [0.448, 5.84, 24.181], [1.584, 2.244, 20.551], [1.737, 9.475, 20.527], [-0.184, 2.607, 19.616], [3.11, 7.59, 23.076], [5.692, 5.841, 24.188], [2.804, 3.856, 20.886], [0.414, 0.574, 20.822], [8.357, 7.592, 23.089], [5.545, 4.043, 16.398], [6.943, 9.342, 22.603], [6.913, 5.626, 16.882], [4.227, 5.842, 22.788], [9.805, 4.094, 24.609], [-0.017, 0.684, 17.667], [1.746, 7.593, 24.554], [7.671, 1.262, 16.049], [9.473, 5.844, 22.795], [3.995, 7.576, 19.158], [6.705, 9.294, 20.416], [2.951, 0.648, 20.897], [3.113, 4.091, 23.073], [5.591, 0.586, 20.434], [5.26, 0.761, 17.166], [1.7, 2.343, 22.59], [2.387, 0.944, 16.146], [1.746, 4.087, 24.547], [6.498, 2.33, 17.264], [3.115, 0.59, 23.073], [8.361, 4.092, 23.088], [9.806, 0.592, 24.607], [9.476, 2.344, 22.795], [0.451, 9.338, 24.18], [2.936, 7.875, 20.854], [8.363, 0.591, 23.085], [1.746, 0.588, 24.544], [5.483, 4.155, 20.775], [6.617, 5.83, 20.491], [1.697, 5.847, 22.594], [9.804, 7.588, 24.612], [6.948, 2.346, 22.601], [-0.171, 5.72, 19.382], [0.292, 2.489, 15.217], [9.913, 5.628, 13.067], [1.298, 5.817, 17.548], [7.805, 5.98, 18.675], [5.32, 9.198, 18.8], [7.172, 3.19, 12.487], [2.273, 1.681, 13.862], [8.804, 2.576, 15.038], [3.188, 7.53, 17.042], [2.016, 5.107, 13.41], [2.622, 2.175, 18.778], [5.303, 9.478, 12.726], [10.266, 7.813, 9.211], [1.381, 9.274, 16.442], [8.236, 6.472, 15.782], [9.523, 10.076, 12.809], [0.292, 4.072, 17.485], [1.232, 2.137, 17.075], [3.052, 4.269, 17.117], [3.556, 3.469, 14.597], [8.126, 7.544, 20.876], [8.406, 1.679, 13.334], [7.798, 2.022, 18.869], [9.952, 8.737, 14.761], [6.805, 9.456, 16.674], [9.378, 7.475, 19.123], [9.923, 6.829, 14.77], [0.003, 9.0, 19.666], [7.545, 3.922, 14.264]]}, "run_times": ["melt and quench of 2 cells with the learned potential PET-MAD, 64 runs (174 atoms): 2,868 to 5,263 s each on 4 vCPUs (AMD EPYC, Intel Xeon).", "r²SCAN relaxation, 127 runs (174 atoms): 126 to 1,047 s each on 16 vCPUs (AMD EPYC, Intel Xeon).", "HSE06 single point, 4 runs (174 atoms): 421 to 773 s each on 16 vCPUs (AMD EPYC)."]}